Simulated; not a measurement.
{"formula": "(NH4)2PdCl6", "space_group": "P2_1/c", "property": "relaxed structure and formation energy", "method": {"name": "r²SCAN+rVV10", "program": "dft", "known_error": "On molecular and organic crystals with hydrogen in our tests, none with a Hubbard U, it put 14 formation energies 0.1 eV per atom below their measured enthalpies, and made volumes 5% too small, on average. Its competing phases and elements may have used any of our builds. Put on one zero, their energies agreed within 0.13 meV per atom in nine of ten, but about one magnetic run in fifty ended in another state."}, "notes": ["A learned potential took the relaxation's first steps, and DFT finished it. No distortion of lower symmetry was looked for, except any that an order of spins or orbitals brings, so the crystal may be unstable against one.", "The hull is built from a list of measured and predicted phases of these elements, in the same method. Most of those were relaxed by a learned potential and then loosely by DFT, which in a few left the potential's cell as it was.", "In our tests the cohesive energies of 22 transition metals missed by 0.4 eV per atom on average, and a compound carries its elements' errors in proportion.", "The formation energy leaves out zero-point energy, which matters with so much hydrogen, and in our tests those of compounds rich in N–H bonds lay 0.06 to 0.19 eV per atom below their measured enthalpies.", "The cohesive energy is relative to free atoms, and not to free molecules.", "A label such as H1 counts that element's sites, in the structure's order."], "caution": "Some of these results are doubtful; see the notes after them.", "structure": {"cell": {"a": 6.815, "b": 6.818, "c": 12.002, "beta": 124.51}, "sites": [["N", "4e", 0.2513, 0.0001, 0.7501], ["H", "4e", 0.0997, 0.5565, 0.1656], ["H", "4e", 0.2318, 0.1483, 0.7557], ["H", "4e", 0.28, 0.5676, 0.3347], ["H", "4e", 0.3942, 0.5229, 0.2444], ["Pd", "2a", 0, 0, 0], ["Cl", "4e", 0.2204, 0.2408, 0.4982], ["Cl", "4e", 0.237, 0.003, 0.2355], ["Cl", "4e", 0.2593, 0.7222, 0.5]], "relaxed_in": "r²SCAN+rVV10", "before_relaxation": {"source": "a calculated one from the Materials Project", "space_group": "P2_1/c", "cell": {"a": 6.896, "b": 6.875, "c": 12.166, "beta": 124.52}, "sites": [["N", "4e", 0.2536, 0.0014, 0.7514], ["H", "4e", 0.1099, 0.5613, 0.1678], ["H", "4e", 0.2291, 0.149, 0.7497], ["H", "4e", 0.2741, 0.5574, 0.3352], ["H", "4e", 0.4021, 0.5235, 0.2531], ["Pd", "2a", 0, 0, 0], ["Cl", "4e", 0.2073, 0.2389, 0.4938], ["Cl", "4e", 0.2412, 0.0059, 0.2317], ["Cl", "4e", 0.2566, 0.7145, 0.4965]]}}, "values": {"formation_energy_eV_per_atom": -0.724, "energy_above_hull_meV_per_atom": 0, "cohesive_energy_eV_per_atom": 3.11, "band_gap_eV": 1.27, "gap_is_direct": true, "least_direct_gap_eV": 1.27, "density_g_per_cm3": 2.57, "volume_Å3_per_atom": 13.51, "magnetic_order": "none", "dimensions_of_bonding": 0, "is_polar": false, "nearest_neighbours_Å": {"N–H": 1.03, "H–Cl": 2.31, "Pd–Cl": 2.33}, "neighbours": {"N": "4 H at 1.03 Å", "H1, H2, H3 and H4": "1 N at 1.03 Å, facing 1 Cl at 2.31 to 2.39 Å (N–H···Cl 164 to 168°)", "Pd": "6 Cl at 2.33 Å [PdCl₆ octahedron]", "Cl1 and Cl3": "1 H at 2.31 to 2.32 Å (bonded to another atom) and 1 Pd at 2.33 Å", "Cl2": "1 Pd at 2.33 Å"}, "lowest_mixture_of_other_formulas": [{"formula": "NH4Cl", "space_group": "P-43m", "share_of_atoms": 0.431, "formation_energy_eV_per_atom": -0.706, "structure_is_from": "the Materials Project"}, {"formula": "NH4(HCl)3Cl", "space_group": "R3c", "share_of_atoms": 0.314, "formation_energy_eV_per_atom": -0.674, "structure_is_by_analogy": true}, {"formula": "PdCl3", "space_group": "C2/c", "share_of_atoms": 0.235, "formation_energy_eV_per_atom": -0.661, "structure_is_by_analogy": true}, {"formula": "N2", "space_group": "P4_2/mnm", "share_of_atoms": 0.02, "formation_energy_eV_per_atom": -0.047, "structure_is_from": "the Materials Project"}], "energy_above_that_mixture_meV_per_atom": -52}, "measured": ["Measured on (NH4)2PdCl6 (I1_1 cubic, Fm-3m): density 2.418 g/cm³.", "Measured on (NH4)2PdCl6 (phase not stated): density 2.418 g/cm³ (298 K, cubic).", "Measured on (NH4)2PdCl6 (Fm-3m): formation enthalpy -244.2 kcal/mol."], "notes_on_the_results": {"notes": ["The strongest bonds, judged by their lengths, form separate PdCl₆ and NH₄ groups, and the shortest contact between those is H–Cl at 2.31 Å. Between atoms other than H it is N–Cl at 3.33 Å.", "The formation energy is relative to N₂ molecules, H₂ molecules, fcc Pd (ferromagnetic in r²SCAN+rVV10, unlike the real metal; the moments lower that metal by about 10 meV per Pd atom) and Cl₂ molecules.", "Another structure of this formula, one from the Materials Project in space group Fm-3m, lies 5 meV per atom above the crystal, which counts as a tie, and has nearly the same volume.", "The relaxed crystal is itself among the listed phases, one from the Materials Project, and the Materials Project or the COD lists a sample in its space group.", "No moments survive from a start with parallel spins.", "The band gap is direct, at Γ.", "In our tests on crystals of molecules, so narrow a gap in r²SCAN+rVV10 was typically 25 to 40% narrower than HSE06's."]}, "run_times": {"relaxation_and_ground_state": ["The learned potential PET-MAD, first guess at the structure, which DFT may not use (34 atoms): 13 s on 4 vCPUs (AMD EPYC).", "r²SCAN+rVV10 single point (34 atoms, 24 k-points, spin-polarised): 19 s on 16 vCPUs (Intel Xeon).", "r²SCAN+rVV10 relaxation, 2 runs (34 atoms): 9 s (90 k-points, 2 steps) and 14 s (24 k-points, 7 steps) on 16 vCPUs (AMD EPYC).", "r²SCAN+rVV10 single point with band energies, 2 runs (34 atoms, 24 k-points): 7 s (bands at 5 k-points) and 14 s (bands at 72 k-points) on 16 vCPUs (AMD EPYC).", "Together these used 18 vCPU-minutes."]}}